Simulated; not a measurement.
{"formula": "Na2PSeS2", "space_group": "C2/m", "property": "refractive index and optical absorption", "method": {"name": "r²SCAN by independent particles, moved to HSE06's gap, without excitons, local fields, phonons or spin–orbit coupling", "program": "dft", "known_error": "In our tests on 54 crystals with direct gaps over 1.2 eV, it missed the refractive index measured below the gap by 3% on average, while Abbe numbers were about a quarter too high, and absorption near the edge was often only half the measured."}, "notes": ["Local fields, which are strong in a molecule or a molecular ion, would lower the index most along its bonds, and can halve the birefringence.", "The onsets share the error of HSE06's gap. In our tests on 150 semiconductors to which it gave 1 to 4 eV, HSE06 missed the measured gap by 0.3 eV on average, and was up to about 1 eV too narrow in ionic ones.", "Coordinates of k are in the reciprocal axes of the conventional cell.", "The remaining notes are on the crystal's structure and ground state.", "The gap in r²SCAN is typically 20 to 30% too narrow, by our tests."], "structure": {"cell": {"a": 6.891, "b": 11.255, "c": 7.554, "beta": 105.17}, "sites": [["Na", "4g", 0, 0.1651, 0], ["Na", "4h", 0, 0.3048, 0.5], ["P", "4i", 0.4468, 0, 0.8432], ["Se", "4i", 0.2808, 0, 0.2553], ["S", "8j", 0.2155, 0.3487, 0.2259]], "relaxed_in": "r²SCAN", "starting_structure": "a calculated one, made by putting other elements into a structure from the Materials Project or the Crystallography Open Database and relaxing it with the learned potential PET-OMat"}, "values": {"refractive_index_at_long_wavelengths": 2.09, "electronic_permittivity": 4.35, "refractive_index_at_589_nm": 2.17, "refractive_index_at_589_nm_by_polarisation": {"at 27° from c": 2.06, "along b": 2.22, "at 12° from a": 2.22}, "birefringence_at_long_wavelengths": 0.149, "birefringence_at_589_nm": 0.163, "abbe_number": 18, "onset_of_direct_absorption_at_1_per_μm_eV": 4.07, "onset_above_band_gap_eV": 0.52, "onset_of_direct_absorption_at_10_per_μm_eV": 4.32, "direct_absorption_at_589_nm_per_μm": 0, "efficiency_of_an_ideal_solar_cell_0.5_μm_thick_by_direct_absorption_percent": 0.0}, "ground_state": {"method": "r²SCAN", "program": "dft", "energy_above_hull_meV_per_atom": 0, "magnetic_order": "none"}, "notes_on_the_results": {"notes": ["Every transition is moved up by 0.68 eV, which makes the least direct gap 3.84 eV, as in HSE06. The band gap in HSE06 is 3.54 eV, and without phonons nothing is absorbed between the two.", "The transition across r²SCAN's least direct gap, at a point near k = (0.33, 1, −0.09), is forbidden or nearly so: its Kane energy 2|p|²/m is under 0.01 eV. The first transition at that point whose mean Kane energy is 1 eV or more lies 0.69 eV higher.", "Some polarisation reaches 1 per μm at 3.96 eV, and at 4.20 eV all of them do, a spread of 0.24 eV. The first polarisation lies along b and the last at 5° from a, 90° apart.", "Up to 11 eV, the mean ε₂, smoothed by 0.1 eV, has peaks of 8.5 at 5.6 eV and 8.4 at 9.1 eV."]}, "run_times": {"this_property": ["HSE06 single point with band energies (12 atoms, 30 k-points, bands at 7 k-points): 17 s on 16 vCPUs (Intel Xeon).", "r²SCAN single point with independent-particle optics (12 atoms, 63 k-points, 104 bands, k·p interpolation between the k-points): 98 s on 4 vCPUs (Intel Xeon).", "r²SCAN single point with independent-particle optics (12 atoms, 63 k-points, 1 k-point for the optics, 24 empty bands): 33 s on 4 vCPUs (Intel Xeon).", "Together these used 13 vCPU-minutes."]}}